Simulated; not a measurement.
{"formula": "Sr2CaAg3Sn4", "space_group": "P-4m2", "property": "orbital make-up of the electronic states", "method": {"name": "r²SCAN, with Löwdin's projections of the states", "program": "our DFT code", "known_error": "In our tests on 61 crystals, our DFT code and VASP agreed within 0.05 eV on a centre and 1 point on a share nine times in ten, but another choice of orbitals often changes a share by 10 to 60% of itself, and typically moves a centre by 0.1 eV, or by 0.3 for an early metal's d and 0.7 for a metal's p."}, "notes": ["Our DFT code projects the states on free atoms' orbitals, made orthogonal by Löwdin's method, and our own script averages over energy, so counts and shares are approximate.", "A shell's centre is the mean energy of the middle 80% of its filled states, over all its element's atoms, and its marks are the means around their 10% and 90% points. Its count includes its share of the bonds, so a formally empty shell has one too.", "Energies are from the Fermi level, and states are counted down to −12 eV, or −17 for Sn 5s and Sn 5p. A shell may have gaps between its marks, so its centre is a mean and needn't be a level. Weight in a distant band can pull a mark far out, and the centre too.", "Densities of states are of both spins, and are converged to about 5%, except beside narrow peaks and in dips. Those at the Fermi level are averaged over about 0.1 eV, so beside a steep edge they take in its tail.", "The rest of the states lies in shells that aren't named, such as most elements' outer s, or in no orbital, as between the atoms. Most metals' empty p shells aren't projected on, so their neighbours' counts and shares take in part of that weight.", "The empty d shells of Sr and Ca are projected on for the shares, and not for the counts.", "The d shells of Sr and Ca are wide enough to take in part of the neighbours' states, so their weight at the Fermi level can be too high.", "These states are calculated without spin–orbit coupling, which would split Sn 5p."], "values": {"filled_shells": {"Ag 4d": {"electrons_per_atom": 9.8, "centre_eV": -4.91, "lower_mark_eV": -5.5, "upper_mark_eV": -4.2}, "Sn 5s": {"electrons_per_atom": 1.6, "centre_eV": -7.03, "lower_mark_eV": -9.1, "upper_mark_eV": -2.7}, "Sn 5p": {"electrons_per_atom": 3.4, "centre_eV": -1.97, "lower_mark_eV": -5.4, "upper_mark_eV": -0.3}}, "states_at_the_fermi_level_per_eV_per_atom": 0.49, "mean_states_per_eV_per_atom_in_ranges_from_the_fermi_level": {"−1.5 to 0 eV": 0.58, "−0.3 to 0 eV": 0.52, "0 to 0.3 eV": 0.39, "0 to 1.5 eV": 0.29}, "shares_at_the_fermi_level_percent": {"Sn 5p": 62, "Sr 4d": 15, "Ca 3d": 8, "Ag 4d": 4, "Sn 5s": 4, "the rest": 7}, "states_at_the_fermi_level_per_eV_per_atom_of_its_element": {"Sr 4d": 0.35, "Ca 3d": 0.41, "Ag 4d": 0.073, "Sn 5s": 0.044, "Sn 5p": 0.76}}, "structure": {"cell": {"a": 4.573, "c": 13.084}, "sites": [["Sr", "2g", 0, 0.5, 0.2684], ["Ca", "1a", 0, 0, 0], ["Ag", "1b", 0.5, 0.5, 0], ["Ag", "2g", 0, 0.5, 0.635], ["Sn", "1c", 0.5, 0.5, 0.5], ["Sn", "1d", 0, 0, 0.5], ["Sn", "2g", 0, 0.5, 0.8438]], "relaxed_in": "r²SCAN", "starting_structure": "a calculated one from the Alexandria database"}, "ground_state": {"method": "r²SCAN", "program": "our DFT code", "energy_above_hull_meV_per_atom": 103, "magnetic_order": "none"}, "notes_on_the_results": {"notes": ["Within 1.5 eV of the Fermi level the density of states, per eV and atom and averaged over about 0.1 eV, is highest (0.70) at the upper end of that range. Within 1.5 eV of the Fermi level it is lowest (0.068) at +1.00 eV."]}, "run_times": {"this_property": ["Our DFT code, r²SCAN single point with density of states, 2 runs (10 atoms, 192 k-points, 980-point k-mesh for the density of states): 54 to 72 s each on 16 vCPUs (Intel Xeon).", "Of these, the runs added for the analysis of the shells (methods run: r²SCAN) used 14 vCPU-minutes.", "Of these, the runs added for the analysis of the Fermi level (methods run: r²SCAN) used 19 vCPU-minutes.", "A calculation may also rest on runs that weren't added for it."]}}